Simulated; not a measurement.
{"formula": "CsCe2Se6", "space_group": "Immm", "property": "magnetic ground state among collinear orders", "method": {"name": "r²SCAN+rVV10", "program": "dft", "known_error": "On compounds of Ce, Yb and the actinides in our tests, it told rightly whether a magnet has a net moment or is an antiferromagnet in 29 of 41, and gave moments to 30 of 43 that have no magnetic order. Its competing phases and elements may have used any of our builds. Put on one zero, their energies agreed within 0.13 meV per atom in nine of ten, but about one magnetic run in fifty ended in another state."}, "notes": ["The moments are spins alone, and a site's is that within a sphere whose radius is about 0.4 of its atom's shortest bond.", "A label such as Se1 counts that element's sites, in the structure's order.", "r²SCAN leaves the 4f electron of trivalent Ce at the Fermi level, which can make an insulator a metal. A partly filled 4f shell has several states in r²SCAN, and a calculation can end in one that is up to 0.1 eV per atom above the lowest.", "r²SCAN+rVV10 can give a metal moments that are too large, or that the real one lacks, and can choose the wrong order.", "The moment on Ce is the spin alone, without the orbital moment, which opposes the spin and is usually larger."], "caution": "Some of these results are doubtful; see the notes after them.", "values": {"magnetic_order": "antiferromagnetic", "kind_of_order_is_decided_in_this_method": true, "net_moment_μB_per_formula_unit": 0.0, "site_moments_μB": {"Ce": [0.56, -0.56], "Se1": [0.04, -0.04]}, "list_of_orders": [{"order": "the ground state's order (spins opposed in none of the Ce–Ce pairs at 4.26 Å, none at 4.56 Å, none at 5.75 Å and all at 8.50 Å)", "energy_meV_per_magnetic_atom": -9.7}, {"order": "spins opposed in none of the Ce–Ce pairs at 4.26 Å, all at 4.56 Å, none at 5.75 Å and none at 8.50 Å", "energy_meV_per_magnetic_atom": -0.6}, {"order": "spins opposed in none of the Ce–Ce pairs at 4.26 Å, all at 4.56 Å, none at 5.75 Å and all at 8.50 Å", "energy_meV_per_magnetic_atom": -0.4}, {"order": "spins opposed in all of the Ce–Ce pairs at 4.26 Å, half at 4.56 Å, all at 5.75 Å and none at 8.50 Å", "energy_meV_per_magnetic_atom": -0.2}, {"order": "parallel spins", "energy_meV_per_magnetic_atom": 0}]}, "structure": {"cell": {"a": 4.229, "b": 5.733, "c": 22.79}, "sites": [["Cs", "2a", 0, 0, 0], ["Ce", "4j", 0.5, 0, 0.3124], ["Se", "4i", 0, 0, 0.2233], ["Se", "8l", 0, 0.2058, 0.3909]], "relaxed_in": "r²SCAN+rVV10", "starting_structure": "a calculated one, made by putting other elements into a structure from the Materials Project or the Crystallography Open Database and relaxing it with the learned potential PET-OMat"}, "ground_state": {"method": "r²SCAN+rVV10", "program": "dft", "energy_above_hull_meV_per_atom": 0}, "notes_on_the_results": {"notes": ["By their coarse meshes of k-points, the list's energies can be several meV off.", "An estimate puts this formula's other structure higher. It rests on a stored DFT result in the DFT code's r²SCAN, shifted by a fit to the scale of the DFT code's r²SCAN+rVV10. Only the shift depends on a structure that a learned potential relaxed.", "Spins are parallel out to 8.46 Å, and opposed in all of the Ce–Ce pairs at 8.55 Å and in none at 9.30 Å. The spins form (001) layers 2.8 to 8.6 Å apart, two up and two down. The pairs that Se bridges at over 140° are Ce–Se–Ce at 5.73 Å (148°), all parallel.", "This is the lowest state found from 11 collinear starts. The list's distances and energies, per Ce, are from rougher runs with fewer k-points, on the structure relaxed from parallel spins. With the two compared states relaxed and with the full k-points, this state lies 12.6 meV per Ce below parallel spins. The list leaves out further states, from −0.1 up."]}}